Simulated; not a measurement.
{"formula": "PrOBr", "space_group": "P4/nmm", "property": "relaxed structure and formation energy", "method": {"name": "r²SCAN+rVV10", "program": "our DFT code"}, "notes": ["The hull is built from a list of measured and predicted phases of these elements, in the same method. Most of those were relaxed by a learned potential and then loosely by DFT, which in a few left the potential's cell as it was.", "The formation energy is relative to double hcp Pr, O₂ molecules and solid Br₂.", "Pr is calculated as trivalent, with its 4f electrons held in the core, so their moment and levels are left out. Its PAW file is pslibrary's, regenerated with an added f projector that was set by agreement with VASP.", "Holding 4f in the core leaves false steps in formation energy from one lanthanide to the next. In our tests against measurement, and relative to La₂O₃, the sesquioxides in plain r²SCAN are bound too weakly by 0.4 eV for each Pr, 0.25 for Nd and 0.1 for Sm, and too strongly by up to 0.1 for Tb to Er and 0.2 for Tm. Gd's and Lu's, with 4f in the valence, are 0.15 and 0.2 too weak on that scale. The steps are smaller in alloys. The energy above the hull mostly cancels these steps. A frozen 4f shell overstates the lanthanides' contraction. In our r²SCAN tests against measured cells, insulators' volumes were typically 2% too large with Pr or Nd and 1 to 2% too small with Dy to Tm, against 0.5% too large with Y, La or Lu. Pr's filled 4f level can really lie above the anions' bands, and narrow the gap greatly. Pr₂O₃'s measured optical gap is 3.9 eV (quoted by Boust et al., arXiv:2110.00400), while in our test HSE06 gave 5.3 with Pr's 4f shell frozen.", "The gap in r²SCAN+rVV10 is usually too narrow, unless a real 4f level lies inside it."], "structure": {"origin_choice": 2, "cell": {"a": 4.107, "c": 7.364}, "sites": [["Pr", "2c", 0.25, 0.25, 0.1613], ["O", "2a", 0.75, 0.25, 0], ["Br", "2c", 0.25, 0.25, 0.636]], "relaxed_in": "r²SCAN+rVV10", "before_relaxation": {"source": "a measured one from the Crystallography Open Database", "space_group": "P4/nmm", "origin_choice": 2, "cell": {"a": 4.067, "c": 7.467}, "sites": [["Pr", "2c", 0.25, 0.25, 0.1576], ["O", "2a", 0.75, 0.25, 0], ["Br", "2c", 0.25, 0.25, 0.6409]]}}, "values": {"formation_energy_eV_per_atom": -3.186, "energy_above_hull_meV_per_atom": 0, "band_gap_eV": 4.79, "gap_is_direct": true, "least_direct_gap_eV": 4.79, "density_g_per_cm3": 6.33, "volume_Å3_per_atom": 20.7, "magnetic_order_without_4f_moments": "none", "dimensions_of_bonding": 3, "is_polar": false, "nearest_neighbours_Å": {"Pr–O": 2.37, "Pr–Br": 3.27}, "neighbours": {"Pr": "4 O at 2.37 Å and 5 Br (4 at 3.27 and 1 at 3.50 Å) [1 more Br at 3.87 Å]", "O": "4 Pr at 2.37 Å", "Br": "5 Pr (4 at 3.27 and 1 at 3.50 Å)"}, "shortest_distances_of_other_pairs_Å": {"Pr–Pr": 3.75}, "lowest_mixture_of_other_formulas": [{"formula": "Pr3O4Br", "space_group": "Cmcm", "share_of_atoms": 0.667, "formation_energy_eV_per_atom": -3.439, "structure_is_by_analogy": true}, {"formula": "PrBr3", "space_group": "P6_3/m", "share_of_atoms": 0.333, "formation_energy_eV_per_atom": -2.19, "structure_is_from": "the Materials Project"}], "energy_above_that_mixture_meV_per_atom": -163}, "measured": ["Measured at an unlisted temperature: a = 4.067 Å and c = 7.467 Å (Talmon-Gros et al., Acta Crystallographica E, 2011; COD 2232654). The relaxed volume is 0.6% larger. In the measured cell, the relaxed fractional coordinates put every atom within 0.04 Å of its measured place.", "Measured: volume 20.59 Å³/atom (293 K, diffraction)."], "notes_on_the_results": {"notes": ["DFT reaches this structure both by itself and after a learned potential has taken the relaxation's first steps. No distortion of lower symmetry was looked for, except any that an order of spins or orbitals brings, so the crystal may be unstable against one.", "Through its 4 O and 5 Br, Pr shares faces with 4 Pr, edges with 8 Pr, and corners with 4 Pr.", "Learned potentials relaxed some other structures of this formula and put them higher, and DFT didn't calculate them. The nearest is in space group R-3m, and is estimated to lie about 85 meV per atom higher.", "The relaxed crystal is itself among the listed phases, one from the Materials Project, and the Materials Project or the COD lists a sample in its space group.", "No moments survive from a start with parallel spins.", "The band gap is direct, at Γ."], "on_the_method": {"known_error": "On compounds with a large volume per atom in our tests, it missed measured formation enthalpies by 0.06 eV per atom and volumes by 1.7% on average. Its competing phases and elements may have used any of our builds. Put on one zero, their energies agreed within 0.13 meV per atom in nine of ten, but about one magnetic run in fifty ended in another state."}}, "run_times": {"relaxation_and_ground_state": ["Our DFT code, r²SCAN+rVV10 single point, 3 runs (6 atoms): from 8 s to 9 s (both of those: 64 k-points, spin-polarised) on 4 vCPUs (AMD EPYC), summing to 25 s.", "Our DFT code, r²SCAN+rVV10 relaxation, 3 runs (6 atoms): from 7 s (75 k-points, 4 steps) to 11 s (64 k-points, 9 steps) on 4 vCPUs (AMD EPYC), summing to 27 s.", "Our DFT code, r²SCAN+rVV10 single point with band energies, 2 runs (6 atoms, 64 k-points): 4 s (bands at 3 k-points) and 7 s (bands at 66 k-points) on 4 vCPUs (AMD EPYC).", "Together these used 4.2 vCPU-minutes."]}}